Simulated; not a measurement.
{"material": "amorphous Al₃₈La₃₂Hf₃₀ oxide", "family": "amorphous high-κ oxides", "design": {"base": "La", "second": "Hf", "second_percent": 30, "third": "Al", "third_percent": 38, "fourth": null, "fourth_percent": 0, "nitrogen": 0}, "nominal_atomic_percent": {"Al": 14.34, "Hf": 11.32, "La": 12.08, "O": 62.26}, "method": "One cell of this glass, which learned potentials quenched from the melt and DFT then relaxed. One cell's values scatter about the glass's. Springs kept the hot anions from pairing. So fast a quench leaves more disorder than a real glass has, and the composition may really crystallise or unmix. VASP then calculated the cells in r²SCAN+rVV10 at one k-point, without spin. A cell counts as relaxed if no force is over 0.15 eV/Å. A learned potential proposes how the ions follow a strain or a field, and directions in which it slides are pinned. That can leave one cell's modulus a fifth too high. The moduli are Voigt's averages, an upper bound. Neighbours are counted within 1.32 times the cation's usual distance to its three nearest anions, and their means are over the cations. The mean bond length averages each kind of bond's median. The formation energy is from the elements' crystals and molecules, whose runs had their own cutoff and k-meshes, with no correction. The electrons' responses are plain r²SCAN's. The spectrum is of independent electrons on a finer mesh, with the empty bands raised by HSE06's shift. Tauc's line is fitted where α is 30,000 to 200,000 per cm, and no gap is given where it ends well below the cells' lowest transitions. The index is at 633 nm, from ε∞ in a finite field, with that spectrum's dispersion.", "check_against_measurements": {"summary": "Against measurements on dense films and bulk glasses of oxides and oxynitrides, this method's mean error, and its root-mean-square error in a change, were: density 1% low and 5% (45 cases); Young's modulus 18% low and 21% (29 cases); index 1% high and 3% (34 cases); dielectric constant κ 3% low and 37% (76 cases); Tauc gap 13% low and 23% (31 cases, and 1 with no value). Over amorphous materials of all sorts, they were 1% high and 2% for 50 bond lengths, and 1% high and 13% for 53 coordination numbers. No formation energy or thermal conductivity was compared.", "properties": {"density": {"bar": "met", "least_change_taken_as_resolved": "12%"}, "Young's modulus": {"bar": "missed, with an error in a change of 21% (23% among films), against a bar of 11% and 64% for predicting no change", "least_change_taken_as_resolved": "26%"}, "refractive index": {"bar": "missed, with an error in a change of 4.1% among films, against a bar of 3.5% and 19% for predicting no change", "least_change_taken_as_resolved": "7%"}, "dielectric constant κ": {"bar": "missed, with an error in a change of 37% (45% among films), against a bar of 15% and 90% for predicting no change", "least_change_taken_as_resolved": "57%"}, "Tauc gap": {"bar": "missed, with an error in a change of 23%, against a bar of 9% and 39% for predicting no change", "least_change_taken_as_resolved": "26%"}, "mean bond length": {"bar": "missed, with an error in a change of 2.7% among films, against a bar of 2% and 22% for predicting no change", "least_change_taken_as_resolved": "4%"}, "mean coordination number": {"bar": "missed, with an error in a change of 13% (15% among films), against a bar of 10% and 69% for predicting no change", "least_change_taken_as_resolved": "17%"}}}, "known_limit": "In the comparison with measurements, five of nine films with much La or Zr had a calculated κ of 1.6 to 1.8 times the measured one, though two of LaLuO₃ had a third too little. So a rise in κ that comes from adding either may not be real.", "atoms_in_the_cell": {"Al": 14, "Hf": 12, "La": 12, "O": 63}, "density_g_per_cm3": 6.627, "youngs_modulus_gpa": 132.337, "mean_coordination": 6.211, "mean_bond_length_angstrom": 2.208, "formation_energy_ev_per_atom": -3.584, "bulk_modulus_gpa": 126.257, "shear_modulus_gpa": 49.927, "failures": [], "structure_from_the_learned_potential": {"cubic_cell_side_angstrom": 10.948, "positions_angstrom": {"Al": [[4.398, 2.245, 10.253], [0.281, 7.734, 9.321], [2.13, 0.637, 8.725], [5.983, 5.405, 9.136], [9.24, 2.605, 3.655], [3.49, 7.959, 2.735], [0.673, 0.069, 3.26], [7.029, 3.864, 2.402], [0.101, 4.798, 2.053], [6.152, 1.464, 7.927], [4.312, 10.122, 6.812], [6.45, 8.919, 3.259], [3.424, 10.275, 4.243], [4.957, 10.63, 9.897]], "Hf": [[0.108, 4.411, 9.389], [4.921, 5.205, 4.648], [6.212, 0.742, 1.804], [7.053, 7.718, 6.504], [1.143, 9.531, 6.048], [0.289, 8.131, 3.016], [1.916, 5.759, 4.145], [7.842, 2.45, 10.319], [3.175, 2.703, 2.537], [9.064, 9.669, 0.967], [5.73, 8.177, 0.335], [5.402, 2.02, 4.757]], "La": [[2.289, 9.544, 0.339], [7.963, 3.911, 6.642], [10.807, 6.121, 6.646], [8.578, 10.856, 5.179], [0.138, 1.753, 0.581], [3.283, 3.931, 7.377], [2.7, 5.56, 0.238], [0.656, 2.2, 5.861], [3.428, 7.475, 7.975], [9.483, 10.478, 8.668], [8.278, 6.403, 3.577], [8.618, 6.486, 10.881]], "O": [[10.183, 3.941, 7.601], [9.46, 7.913, 2.029], [6.705, 1.591, 6.278], [5.319, 10.915, 8.16], [3.88, 7.721, 1.034], [5.272, 8.586, 6.899], [3.421, 0.716, 10.044], [10.062, 0.998, 3.409], [7.493, 8.768, 4.642], [5.404, 3.832, 3.115], [0.144, 10.003, 1.757], [7.273, 2.468, 1.372], [7.463, 10.149, 2.297], [4.909, 2.627, 8.595], [2.365, 9.451, 2.921], [8.672, 6.25, 5.944], [4.734, 9.178, 3.47], [4.476, 0.316, 5.416], [0.089, 5.44, 0.42], [1.737, 1.333, 2.294], [5.49, 3.774, 5.967], [3.092, 9.126, 5.634], [3.367, 5.788, 5.854], [1.08, 4.478, 5.407], [6.63, 6.14, 7.703], [10.762, 9.595, 4.375], [10.152, 6.349, 9.047], [9.336, 2.367, 5.425], [7.986, 3.903, 3.907], [8.97, 0.546, 0.069], [7.82, 5.174, 1.59], [1.96, 2.052, 7.734], [8.282, 9.208, 7.158], [10.189, 3.345, 2.362], [1.493, 3.344, 10.348], [5.182, 10.198, 0.745], [1.889, 7.646, 10.016], [3.772, 6.325, 3.395], [6.289, 6.496, 4.9], [0.595, 8.308, 7.642], [1.108, 7.488, 4.924], [5.899, 1.28, 10.586], [7.812, 1.444, 8.589], [7.659, 8.833, 10.746], [1.787, 0.251, 4.72], [9.658, 3.191, 10.318], [0.814, 0.161, 9.782], [2.671, 10.247, 7.704], [3.402, 3.043, 4.51], [4.484, 8.904, 9.678], [3.95, 3.224, 0.674], [6.268, 6.476, 10.467], [7.11, 4.085, 9.459], [6.983, 1.309, 3.701], [10.74, 0.028, 6.735], [6.542, 7.612, 2.129], [1.615, 5.4, 8.368], [1.784, 7.141, 2.196], [4.517, 1.137, 2.843], [4.215, 5.431, 9.088], [1.859, 4.397, 2.427], [10.754, 5.981, 3.357], [10.233, 8.788, 10.324]]}}, "structure_relaxed_by_dft": {"cubic_cell_side_angstrom": 10.918, "positions_angstrom": {"Al": [[4.398, 2.266, 10.208], [0.293, 7.719, 9.315], [2.097, 0.672, 8.703], [5.947, 5.386, 9.109], [8.989, 2.504, 3.644], [3.48, 7.888, 2.718], [0.705, 0.042, 3.266], [6.974, 3.93, 2.375], [0.026, 4.717, 2.078], [6.144, 1.446, 7.864], [4.289, 10.104, 6.784], [6.414, 8.901, 3.266], [3.404, 10.186, 4.253], [4.95, 10.615, 9.858]], "Hf": [[0.123, 4.377, 9.365], [4.933, 5.198, 4.647], [6.301, 0.774, 1.715], [7.022, 7.705, 6.499], [1.138, 9.496, 6.052], [0.311, 8.081, 3.008], [1.919, 5.698, 4.133], [7.831, 2.468, 10.255], [3.215, 2.689, 2.519], [9.039, 9.653, 1.02], [5.726, 8.172, 0.329], [5.453, 2.021, 4.689]], "La": [[2.314, 9.539, 0.334], [7.916, 3.94, 6.643], [10.791, 6.099, 6.641], [8.61, 10.789, 5.194], [0.131, 1.746, 0.635], [3.257, 3.901, 7.335], [2.682, 5.53, 0.262], [0.564, 2.189, 5.789], [3.432, 7.429, 7.947], [9.438, 10.437, 8.687], [8.264, 6.408, 3.59], [8.614, 6.506, 10.846]], "O": [[10.15, 3.939, 7.571], [9.439, 7.891, 2.031], [6.692, 1.525, 6.211], [5.286, 10.89, 8.118], [3.881, 7.697, 1.024], [5.253, 8.579, 6.903], [3.415, 0.739, 9.996], [10.11, 1.001, 3.494], [7.446, 8.767, 4.662], [5.357, 3.844, 3.095], [0.141, 9.992, 1.754], [7.159, 2.597, 1.27], [7.459, 10.129, 2.36], [4.929, 2.632, 8.542], [2.326, 9.374, 2.931], [8.637, 6.27, 5.983], [4.692, 9.113, 3.456], [4.505, 0.282, 5.336], [0.06, 5.37, 0.44], [1.814, 1.265, 2.274], [5.481, 3.73, 5.932], [3.091, 9.063, 5.647], [3.373, 5.769, 5.832], [1.111, 4.436, 5.421], [6.478, 6.108, 7.626], [10.737, 9.538, 4.372], [10.151, 6.32, 9.038], [9.224, 2.372, 5.423], [7.886, 3.995, 3.927], [8.845, 0.594, 0.176], [7.813, 5.227, 1.595], [1.891, 2.072, 7.701], [8.264, 9.171, 7.182], [10.014, 3.291, 2.371], [1.511, 3.318, 10.347], [5.207, 10.195, 0.737], [1.892, 7.627, 10.012], [3.767, 6.242, 3.346], [6.259, 6.529, 4.879], [0.617, 8.275, 7.641], [1.115, 7.435, 4.916], [5.901, 1.277, 10.514], [7.794, 1.425, 8.54], [7.651, 8.856, 10.724], [1.803, 0.215, 4.725], [9.665, 3.129, 10.247], [0.798, 0.177, 9.781], [2.643, 10.266, 7.662], [3.425, 2.983, 4.491], [4.446, 8.902, 9.664], [3.978, 3.248, 0.666], [6.277, 6.492, 10.395], [7.146, 4.115, 9.368], [7.21, 1.498, 3.59], [10.67, 0.007, 6.724], [6.529, 7.615, 2.118], [1.621, 5.381, 8.337], [1.794, 7.067, 2.191], [4.667, 1.191, 2.785], [4.179, 5.386, 9.115], [1.796, 4.298, 2.445], [10.72, 5.94, 3.36], [10.204, 8.765, 10.314]]}}, "run_times": ["melt and quench on the learned potential PET-MAD-S 1.6 (with VASP's single points, to correct its pressure), 6 runs (98 to 101 atoms): 3,887 to 5,449 s each on 4 vCPUs (Intel Xeon).", "r²SCAN+rVV10 relaxation in VASP, 6 runs (98 to 101 atoms): 343 to 942 s each on 16 vCPUs (AMD EPYC, Intel Xeon).", "r²SCAN response to a field in VASP, 4 runs (98 atoms): 1,644 to 2,717 s each on 16 vCPUs (AMD EPYC).", "r²SCAN+rVV10 force constants in VASP, 4 runs (98 atoms): 636 to 1,732 s each on 16 vCPUs (AMD EPYC).", "r²SCAN+rVV10 elastic constants in VASP, 6 runs (98 to 101 atoms): 1,160 to 1,899 s each on 16 vCPUs (AMD EPYC, Intel Xeon).", "HSE06 levels in VASP, 4 runs (98 atoms): 293 to 331 s each on 16 vCPUs (AMD EPYC).", "r²SCAN optical spectrum in VASP, 4 runs (98 atoms): 720 to 1,255 s each on 16 vCPUs (AMD EPYC)."]}